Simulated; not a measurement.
{"formula": "CaCuRhO4", "space_group": "Imma", "property": "magnetic moments under pressure", "method": {"name": "r²SCAN, from cells of slightly less and more volume with the shape and atoms relaxed, at 0 K", "program": "dft", "known_error": "In our tests of r²SCAN on three strongly magnetic metals, the net moment's fall with pressure was within 12% of the measured one in two of them, but three times too small in YFe₂, and in 29 crystals whose d ln m/d ln V was 1 or more, another meta-GGA found no magnetic order in half, and typically differed by a factor of two in the rest."}, "notes": ["The remaining notes are on the crystal's structure and ground state.", "r²SCAN binds monovalent Cu in oxides too weakly against divalent Cu and the metal, by about 0.1 eV for each Cu atom in our test against measurement. So it makes Cu₂O unstable against CuO and Cu, though the real one is stable.", "Without a U, r²SCAN can turn an insulating oxide or halide with moments into a metal.", "r²SCAN can give a metal moments that are too large, or that the real one lacks, and can choose the wrong order."], "caution": "Some of these results are doubtful; see the notes after them.", "structure": {"cell": {"a": 6.063, "b": 6.454, "c": 8.726}, "sites": [["Ca", "4e", 0, 0.25, 0.6777], ["Cu", "4c", 0.25, 0.25, 0.25], ["Rh", "4a", 0, 0, 0], ["O", "8h", 0, 0.0664, 0.2223], ["O", "8i", 0.1989, 0.25, 0.9598]], "relaxed_in": "r²SCAN", "starting_structure": "a calculated one from the Alexandria database"}, "values": {"log_moment_slope_with_log_volume": 3.38, "hydrostatic_bulk_modulus_GPa": 117}, "ground_state": {"method": "r²SCAN", "program": "dft", "energy_above_hull_meV_per_atom": 106, "magnetic_order": "ferrimagnetic"}, "notes_on_the_results": {"notes": ["With 2% less and more volume (steps of 0.02 in ln V), and the shape and atoms relaxed, in the same magnetic order, the pressure changes by +2.42 and −2.27 GPa, which is a bulk modulus of 117 GPa. Each 1% of volume changes a by 0.11%, b by −0.03% and c by 0.91%.", "The integral of the spin density's size, which is 0.15 μB per atom, changes by −6.66% when squeezed and by +6.87% when stretched, so d ln m/d ln V is 3.38.", "Its elastic constants didn't settle whether the structure is mechanically stable, and these results are for it with its symmetry kept.", "The remaining notes are on the crystal's structure and ground state.", "The ground state leaves out spin–orbit coupling, which is strong on Rh, and can change or remove the moments, and with them the order and any gap."]}, "run_times": {"this_property": ["r²SCAN relaxation in a fixed cell, 6 runs (14 atoms, 8×8×8 k-mesh, spin-polarised): from 22 s (2 steps) to 55 s (5 steps) on 16 vCPUs (AMD EPYC), summing to 3.8 min."]}}